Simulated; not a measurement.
{"formula": "PbTiO3", "space_group": "P4mm", "property": "relaxed structure and ground state", "method": {"name": "vdW-DF3-opt2", "program": "VASP 6.6.1", "in_general": "The crystal is relaxed with density functional theory in VASP, a plane-wave PAW code, using vdW-DF3-opt2, a nonlocal van der Waals functional, with spin. DFT starts from a learned potential's guess (PET-MAD or PET-OMat) where that lies near the starting structure, and from the starting structure too where the guess goes far. A few collinear magnetic orders are tried wherever a moment survives, and the relaxation keeps the starting symmetry unless such an order lowers it. All this is at 0 K, for perfectly ordered crystals, without zero-point energy, spin–orbit coupling or a Hubbard U. VASP gives the energies, forces and stresses, and our own optimiser moves the atoms and the cell, with the stress corrected for the finite cutoff.", "caveats": ["Spin–orbit coupling, which is left out, may narrow this gap. In our tests on 186 insulators with lead, pooled over methods from PBE and r²SCAN to hybrids and G₀W₀, it took 0.3 eV off the gap in the median, and up to 1.4."]}, "values": {"volume_Å3_per_atom": 12.77, "density_g_per_cm3": 7.88, "formation_energy_eV_per_atom": -2.514, "band_gap_eV": 1.78, "least_direct_gap_eV": 2.28, "magnetic_order": "none"}, "structure": {"cell": {"a": 3.892, "c": 4.216}, "sites": [["Pb", "1a", 0, 0, 0], ["Ti", "1b", 0.5, 0.5, 0.4642], ["O", "1b", 0.5, 0.5, 0.8851], ["O", "2c", 0.5, 0, 0.3825]], "relaxed_in": "vdW-DF3-opt2", "starting_structure": "a measured one from the Crystallography Open Database", "before_relaxation": {"space_group": "P4mm", "cell": {"a": 3.899, "c": 4.15}, "sites": [["Pb", "1a", 0, 0, 0], ["Ti", "1b", 0.5, 0.5, 0.4618], ["O", "1b", 0.5, 0.5, 0.887], ["O", "2c", 0.5, 0, 0.385]]}}, "measured": ["Measured at 298 K: a = 3.899 Å and c = 4.150 Å (Yoshiasa et al., Acta Crystallographica B, 2016; COD 2107521). The relaxed volume is 1.2% larger. In the measured cell, the relaxed fractional coordinates put every atom within 0.02 Å of its measured place."], "notes_on_the_results": {"notes": ["Relaxed PbTiO₃: space group P4mm, 5 atoms in the primitive cell, 12.77 Å³ per atom, 7.88 g/cm³", "Neighbours: Pb has 8 O (4 at 2.53 and 4 at 2.79 Å) [4 more O at 3.25 Å]. Ti has 6 O (1 at 1.77, 4 at 1.98 and 1 at 2.44 Å) [TiO₆ octahedron, uneven bonds, angles 80 to 100°]. O1 has 2 Ti at 1.77 and 2.44 Å (180° apart) and 4 Pb at 2.79 Å. O2 has 2 Ti at 1.98 Å (160° apart) and 2 Pb at 2.53 Å. The shortest Pb–Ti distance is 3.38 Å, Pb–Pb 3.89 Å and Ti–Ti 3.89 Å.", "Formation energy: −2.514 eV per atom, from fcc Pb (space group Fm-3m), ω-Ti (space group P6/mmm; vdW-DF3-opt2 puts this form 12 meV per atom lower than hcp Ti) and O₂ molecules.", "Magnetism: no moments survive from a start with parallel spins.", "Band gap (vdW-DF3-opt2): 1.78 eV, indirect, from X to Z. The least direct gap is 2.28 eV, at Z. Spin–orbit coupling, which is left out, may narrow this gap. In our tests on 186 insulators with lead, pooled over methods from PBE and r²SCAN to hybrids and G₀W₀, it took 0.3 eV off the gap in the median, and up to 1.4."]}, "run_times": {"this_calculation": ["VASP, vdW-DF3-opt2 single point, 2 runs (5 atoms): 24 s (64 k-points, spin-polarised, light settings) and 40 s (288 k-points) on 16 vCPUs (Intel Xeon).", "The learned potential PET-OMat, finite-difference Hessian to precondition DFT's relaxation (5 atoms): 8 s on 4 vCPUs (AMD EPYC).", "VASP, vdW-DF3-opt2 relaxation (5 atoms, 64 k-points, 5 steps): 70 s on 16 vCPUs (AMD EPYC).", "VASP, vdW-DF3-opt2 single point with band energies (5 atoms, 128 k-points, bands at 98 k-points): 53 s on 16 vCPUs (AMD EPYC).", "Together these used 50 vCPU-minutes."]}}